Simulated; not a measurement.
{"formula": "HfMn2Pt9", "space_group": "P4/mmm", "property": "plasma frequency and Fermi velocity", "method": {"name": "r²SCAN", "program": "The DFT code and BoltzTraP2 26.3.1", "known_error": "In our tests on 28 metals, its plasma frequencies missed the measured ones by 13% in the median and were mostly too high, most of all in the magnets Fe and FeSn, at 1.7 and 2.6 times the measured."}, "notes": ["BoltzTraP2 interpolated the bands from 1800 irreducible k-points. The sums over the Fermi surface are at 300 K, without spin–orbit coupling. The plasma frequency is Drude's, unscreened. All electrons are taken to have one mean free path λ, which isn't calculated. Correlations that make electrons heavier are left out.", "These are the figures of the magnetic order that is given, and can change much with that order.", "The remaining notes are on the crystal's structure and ground state.", "r²SCAN can give a metal moments that are too large, or that the real one lacks, and can choose the wrong order."], "structure": {"cell": {"a": 3.948, "c": 11.817}, "sites": [["Hf", "1a", 0, 0, 0], ["Mn", "2g", 0, 0, 0.3385], ["Pt", "1c", 0.5, 0.5, 0], ["Pt", "2e", 0, 0.5, 0.5], ["Pt", "2h", 0.5, 0.5, 0.3348], ["Pt", "4i", 0, 0.5, 0.17]], "relaxed_in": "r²SCAN", "starting_structure": "a calculated one from the Alexandria database"}, "values": {"plasma_frequency_eV": 4.26, "rms_fermi_velocity_1e5_m_per_s": 3.84, "resistivity_times_mean_free_path_1e-16_ohm_m2": 11.8, "lowest_plasma_frequency_eV": 3.83, "highest_plasma_frequency_eV": 4.46, "resistivity_times_mean_free_path_along_best_axis_1e-16_ohm_m2": 10.8, "resistivity_times_mean_free_path_along_worst_axis_1e-16_ohm_m2": 14.6, "spin_polarisation_of_current_percent": 7}, "ground_state": {"method": "r²SCAN", "program": "dft", "energy_above_hull_meV_per_atom": 8, "magnetic_order": "ferromagnetic"}, "notes_on_the_results": {"notes": ["The plasma frequency is 4.46 eV in the ab plane and 3.83 along c, with a root mean square of 4.26.", "The resistivity times λ is 10.8 × 10⁻¹⁶ Ω m² in the ab plane and 14.6 along c, with a harmonic mean of 11.8.", "The mean plasma frequency is 3.13 eV for the majority spin and 2.90 eV for the minority spin, which add in squares. In these sums the two spins have 0.45 and 0.27 states per eV and atom, with root-mean-square velocities of 3.56 and 4.25 × 10⁵ m/s. With one relaxation time, the current's spin polarisation is 7%, in favour of the majority spin."]}, "run_times": {"this_property": ["r²SCAN single point with band energies, 15 runs (12 atoms, 648 k-points, spin-polarised): from 24 s (bands at 56 k-points) to 70 s (bands at 320 k-points) on 16 vCPUs, summing to 10 min.", "BoltzTraP2, band interpolation and Boltzmann transport, 5 runs (12 atoms, 20 bands): from 7 s (56 irreducible k-points) to 40 s (1,800 irreducible k-points) on 4 vCPUs (AMD EPYC), summing to 80 s.", "Together these used 2.8 vCPU-hours."]}}